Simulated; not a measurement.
{"formula": "TiPS", "space_group": "Immm", "property": "optical response and colour of a metal", "method": {"name": "r²SCAN", "program": "dft", "known_error": "In our tests on 21 metals, its reflectance near 633 nm missed the measured one by 4 percentage points in the median, but by 19 to 28 in copper, TiN and AuAl₂, and in an earlier test by 38 in VN."}, "notes": ["The spectrum is that of independent particles, without local fields or spin–orbit coupling. The free electrons' damping isn't calculated, but taken as 0.1 eV. The transitions between bands are smeared by 0.1 eV, and their lifetimes, which would smooth peaks and dips, are left out.", "A reflectance is a flat surface's at normal incidence, and the colour is that of its mirror reflection in daylight. They and ε are means over polarisations. The film is free-standing and has that mean ε, and the sunlight is AM1.5G. The sphere is far smaller than the wavelength, and a value for a range is a mean over photon energy."], "caution": "Some of these results are doubtful; see the notes after them.", "values": {"unscreened_plasma_energy_of_free_electrons_eV": null, "polarisation_of_plasmon_and_onset": "none, as they are those of the mean ε", "lowest_plasmon_eV": null, "interband_onset_eV": null, "reflectance_percent": {"450 nm": 49, "550 nm": 45, "633 nm": 45, "650 nm": 45}, "permittivity_at_633_nm": {"ε1": 17, "ε2": 13}, "interband_ε2": {"0.5 eV": 34, "0.75 eV": 16, "1 eV": 9.9, "1.25 eV": 8.6, "1.5 eV": 11, "2 eV": 13, "3 eV": 21, "5 eV": 12}, "colour_CIELAB": {"L*": 73, "a*": 1, "b*": -4, "C*": 4}, "sunlight_absorbed_by_an_opaque_piece_percent": 53, "daylight_through_a_10_nm_film_percent": 25, "width_of_hyperbolic_range_eV": 0.0, "absorption_of_a_small_sphere_in_water_um2_per_um3": {"400 to 700 nm": 7.8, "700 to 1350 nm": 3.9}, "mean_interband_ε2_from_800_to_2500_nm": 14}, "structure": {"cell": {"a": 3.348, "b": 4.731, "c": 11.707}, "sites": [["Ti", "4i", 0, 0, 0.3681], ["P", "4g", 0, 0.2356, 0], ["S", "4j", 0.5, 0, 0.2125]], "relaxed_in": "r²SCAN", "starting_structure": "a calculated one from the Alexandria database"}, "ground_state": {"method": "r²SCAN", "program": "dft", "energy_above_hull_meV_per_atom": 21, "magnetic_order": "none"}, "notes_on_the_results": {"notes": ["In this method it is a semimetal, whose few free carriers depend on how the Fermi level is smeared. Their plasma energy comes out about 1.4 eV (2.2 along a, 0.6 along b and 1.0 along c), which is too rough to count as a value, and the plasmon gets none either.", "Up to 8 eV, the mean ε₂ of the transitions between bands has a local peak of 23 at 3.4 eV. It is already over 1 at 0.3 eV, the lowest energy that is looked at, so no onset is given.", "At 633 nm, depending on the polarisation, it reflects 42% along a, 49% along b and 44% along c, a contrast of 7 points.", "Between 0.5 and 5 eV, a small sphere of it in water absorbs with its most prominent peak at 1.09 eV, where its cross-section for each volume is 4.4 μm² per μm³ and ε is −0.74 + 12i for the polarisation that absorbs most. By 5 eV that cross-section has risen further, to 42. The sphere's plasmon needs ε₁ near −3.5 and a small ε₂.", "From 3.51 eV to 4.68 eV, ε₁ is negative for one polarisation and positive for another, and that is the widest of several such stretches. But to count as hyperbolic it has to be larger in size than ε₂ in both, and no such range is 0.05 eV wide. Within that stretch it comes nearest at 3.76 eV, where ε is 1.4 + 11i along a, 2.2 + 21i along b and −2.2 + 16i along c.", "The remaining notes are on the crystal's structure and ground state.", "The ground state's bands, in r²SCAN, touch or overlap only slightly, and that functional can close a real gap."]}, "run_times": {"this_property": ["r²SCAN single point with independent-particle optics (6 atoms, 800 k-points, 400-point k-mesh for the optics, 63 bands, k·p interpolation between the k-points): 43 s on 4 vCPUs (AMD EPYC)."]}}